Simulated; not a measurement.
{"formula": "Ag2ZnSiS4", "space_group": "Pmn2_1", "property": "point defect", "of": {"defect": "Zn on Si's site"}, "method": {"name": "HSE06 supercell at one k-point, with the atoms held where r²SCAN left them after a search in PBEsol, and corrected for its size", "program": "VASP 6.6.1, with our DFT code for the band gap and the permittivities, and pydefect 0.10.1 for the correction"}, "notes": ["Charges from +2 to −2 were calculated, in a supercell of 48 atoms whose images lie 9.5 Å apart. There, at one mean-value k-point, away from Γ, VASP relaxed 16 defect structures with PBEsol, and then, with r²SCAN, the best at each charge that the defect held. A relaxation stops, often at its first step in the second functional, once it is predicted to gain under 4 meV more in the first or 8 meV in the second, and that gain is counted. One that runs out of steps may have up to 50 meV left. The size correction (after Kumagai and Oba) uses a static permittivity of 7.9 to 8.8 by axis.", "VASP then ran HSE06 on six of the defect's structures and on the perfect cell, with the atoms held. Those are the states that were stable in r²SCAN or might become so, and the hybrid hasn't tested any other charge. The valence-band top is the perfect cell's highest level, moved by r²SCAN's step from its k-point to the true top, and the gap of 2.5 eV is HSE06's by our DFT code.", "The remaining notes are on the crystal's structure and ground state.", "r²SCAN puts Cu's and Ag's filled d levels too high, so such a compound's gap is typically 0.6 to 1.1 eV too narrow, and can close."], "caution": "Some of these results are doubtful; see the notes after them.", "values": {"stable_charges": null, "transition_levels": null}, "structure": {"cell": {"a": 7.321, "b": 7.045, "c": 6.444}, "sites": [["Ag", "4b", 0.2395, 0.1662, 0], ["Zn", "2a", 0, 0.3614, 0.4809], ["Si", "2a", 0, 0.6637, 0.9849], ["S", "2a", 0, 0.3909, 0.8452], ["S", "2a", 0, 0.6522, 0.3152], ["S", "4b", 0.2387, 0.8196, 0.8904]], "relaxed_in": "r²SCAN", "starting_structure": "a calculated one from the Open Quantum Materials Database"}, "ground_state": {"method": "r²SCAN", "program": "our DFT code", "energy_above_hull_meV_per_atom": 14, "magnetic_order": "none"}, "notes_on_the_results": {"notes": ["Its levels in HSE06 aren't settled, since not every run finished soundly.", "Counting from the valence-band top, the study from r²SCAN's energies, in the same gap, has (0/−1) at 0.70 eV; (−1/−2) at 1.11 eV.", "These further numbers aren't settled. By HSE06's own states, at +2, +1, 0, −1 and −2, (+1/0) lies 0.11 eV above the valence-band top, (0/−1) lies 0.54 eV above the valence-band top and (−1/−2) lies 0.89 eV above the valence-band top.", "The remaining notes are on the crystal's structure and ground state.", "The crystal lies 14 meV per atom above another structure of this formula, one from the Materials Project in space group Pc."], "on_the_method": {"known_error": "This sort of defect wasn't checked systematically, but donors' levels deeper than 0.1 eV were 0.3 eV from measured ones on average, and anion vacancies' 0.5 eV."}}, "run_times": {"this_property": ["Our DFT code, r²SCAN single point (16 atoms, 36 k-points): 12 s on 4 vCPUs (AMD EPYC).", "Our DFT code, HSE06 single point (16 atoms, 36 k-points): 84 s on 16 vCPUs (AMD EPYC).", "Our DFT code, r²SCAN single point with band energies (16 atoms, 54 k-points, bands at 4 k-points): 16 s on 4 vCPUs (AMD EPYC).", "Our DFT code, r²SCAN DFPT Γ-point phonons, permittivity and Born charges with their ground state (16 atoms, 48 k-points, 150-point k-mesh for the density and further k-points of its own for the field's response): 2.2 min on 16 vCPUs (AMD EPYC).", "pydefect, finite-size charge corrections, 24 runs: 2 to 3 s each on 4 vCPUs, summing to 57 s.", "Its runs, timed or not, include those on the perfect crystal, and the semilocal search for the defect's structures."]}}